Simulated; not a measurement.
{"formula": "Fr3H2I", "space_group": "P-3m1", "property": "electric field gradients and quadrupole couplings", "method": {"name": "r²SCAN+rVV10", "program": "dft", "known_error": "In our tests on 74 crystals, 83 quadrupole couplings of various elements lay typically 10% from the measured ones, and within 25% four times in five, though small ones can be far off."}, "notes": ["The gradients are for atoms at rest. Vzz is the tensor's principal value of largest size. A coupling is the size of eQVzz/h, for the isotope's tabulated quadrupole moment Q (Stone, IAEA, INDC(NDS)-0833, 2021). A site's number counts its element's sites in the structure's order.", "Spin–orbit coupling is left out, which can move the gradients at and beside I. In our tests it moved some heavy elements' by next to nothing, and Bi's in Bi₂Se₃ by over half.", "We haven't compared a gradient at Fr1 and Fr2 with measurement, so the known error doesn't cover it.", "Our tests had no ²H.", "The remaining notes are on the crystal's structure and ground state.", "Nearly all the compounds of Fr from which the hull is built are copies of like elements' compounds, so a missing competing phase is likelier than usual.", "The gap in r²SCAN+rVV10 is typically 20 to 30% too narrow, by our tests."], "structure": {"cell": {"a": 4.837, "c": 12.076}, "sites": [["Fr", "1a", 0, 0, 0], ["Fr", "2d", "1/3", "2/3", 0.2836], ["H", "2d", "1/3", "2/3", 0.8578], ["I", "1b", 0, 0, 0.5]], "relaxed_in": "r²SCAN+rVV10", "starting_structure": "a guess, made by putting other elements into another crystal's structure, with its cell estimated from like compounds, by learned potentials and a fit to DFT's volumes"}, "values": {"sites": {"Fr1": {"Vzz_1e21_V_per_m2": 13.9, "asymmetry": 0.0}, "Fr2": {"Vzz_1e21_V_per_m2": -2.98, "asymmetry": 0.0}, "H": {"Vzz_1e21_V_per_m2": -0.019, "asymmetry": 0.0, "isotope": "2H", "quadrupole_coupling_size_MHz": 0.0013, "highest_NQR_line_MHz": 0.001}, "I": {"Vzz_1e21_V_per_m2": 6.48, "asymmetry": 0.0, "Vzz_axis": "along c", "isotope": "127I", "quadrupole_coupling_size_MHz": 108, "highest_NQR_line_MHz": 32.3}}}, "ground_state": {"method": "r²SCAN+rVV10", "program": "dft", "energy_above_hull_meV_per_atom": 44, "magnetic_order": "none"}, "notes_on_the_results": {"notes": ["By Löwdin's projections, I's p orbital along the axis of Vzz holds 1.89 electrons, and the two across it 1.92 each on average. These counts move charge from anions to cations, so they compare only between sites with like neighbours, and to about 0.03 electron. In our tests an imbalance of under 0.2 electron followed the gradient poorly."]}, "run_times": {"this_property": ["r²SCAN+rVV10 single point with electric field gradients (6 atoms, 192 k-points): 34 s on 4 vCPUs (Intel Xeon).", "r²SCAN+rVV10 single point (6 atoms, 192 k-points): 40 s on 4 vCPUs (Intel Xeon).", "Together these used 4.9 vCPU-minutes."]}}